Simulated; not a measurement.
{"formula": "Sc3HfZr", "space_group": "C2/m", "property": "Bader charges", "method": {"name": "r²SCAN, with Bader's analysis of the density", "program": "our DFT code", "known_error": "In our tests on over 100 crystals, our DFT code's and VASP's mean charges of an element differed by 0.01 e in the median, and by about 0.3 e at most, in perchlorates, where our DFT code's match a calculation with all the electrons."}, "notes": ["Sites are numbered by element in the order of the structure's list, and are given only where an element's atoms differ by 0.05 e or more.", "A Bader charge is not an oxidation state: in a salt it's usually smaller, and in an alloy it also counts how the atoms share the space.", "Our own script averages the atoms' charges, and gives any maximum of the density on a bond between two like atoms of a non-metal or metalloid to those atoms.", "Electrons between the atoms, as in an electride, count as an atom's unless the density has a maximum there.", "The values leave out spin–orbit coupling."], "structure": {"cell": {"a": 15.024, "b": 3.191, "c": 10.929, "beta": 114.18}, "sites": [["Sc", "4i", 0.1207, 0, 0.2337], ["Sc", "4i", 0.165, 0, 0.5468], ["Sc", "4i", 0.2126, 0, 0.8546], ["Hf", "4i", 0.4752, 0, 0.3481], ["Zr", "4i", 0.4285, 0, 0.0496]], "relaxed_in": "r²SCAN", "starting_structure": "a calculated one from the Alexandria database"}, "values": {"mean_charges_e": {"Sc": 0.92, "Hf": -1.44, "Zr": -1.33}, "charges_of_unlike_sites_e": {"Sc1": 1.03, "Sc2": 0.76, "Sc3": 0.97}, "mean_basin_volumes_Å3": {"Sc": 17.0, "Hf": 35.4, "Zr": 33.0}}, "ground_state": {"method": "r²SCAN", "program": "our DFT code", "energy_above_hull_meV_per_atom": 65, "magnetic_order": "none"}, "run_times": {"this_property": ["Our DFT code, r²SCAN single point with Bader charges (10 atoms, 400 k-points): 27 s on 16 vCPUs (AMD EPYC)."]}}